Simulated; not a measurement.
{"formula": "RbPu2SbS8", "space_group": "Cm", "property": "electric field gradients and quadrupole couplings", "method": {"name": "r²SCAN+rVV10", "program": "dft", "known_error": "In our tests on 74 crystals, none a known magnet or with a U, 83 quadrupole couplings lay typically 10% from the measured ones, but small ones can be far off, and in four salts with nearly degenerate d orbitals Fe's Mössbauer splittings were mostly 1.6 to 3 times too large."}, "notes": ["The gradients are for atoms at rest. Vzz is the tensor's principal value of largest size. A coupling is the size of eQVzz/h, for the isotope's tabulated quadrupole moment Q (Stone, IAEA, INDC(NDS)-0833, 2021). A site's number counts its element's sites in the structure's order.", "Spin–orbit coupling is left out, which can move the gradients at and beside Pu and Sb. In our tests it moved some heavy elements' by next to nothing, and Bi's in Bi₂Se₃ by over half.", "The gradients are those of the magnetic state, whose order, uneven filling of the orbitals or slight distortion can give a site a gradient or an asymmetry that the structure's symmetry forbids. Where it makes a site's atoms differ, the largest is given. An NQR line leaves out the hyperfine field of that order, which would split it.", "The remaining notes are on the crystal's structure and ground state.", "A partly filled 5f shell has several states in r²SCAN, and a calculation can end in one that is up to 0.1 eV per atom above the lowest, with another gap and another ranking of the magnetic orders.", "r²SCAN puts the filled 5f levels of plutonium too high and the empty ones too low, so the real gap may be much wider than r²SCAN's.", "r²SCAN+rVV10 can choose the wrong magnetic order, or give one to a crystal that really has none."], "caution": "The crystal's structure or ground state is in some doubt; see the notes after the results.", "values": {"sites": {"Rb": {"Vzz_1e21_V_per_m2": 2.46, "asymmetry": 0.63, "isotope": "87Rb", "quadrupole_coupling_size_MHz": 7.94, "highest_NQR_line_MHz": 4.23}, "Pu": {"Vzz_1e21_V_per_m2": null}, "Sb": {"Vzz_1e21_V_per_m2": -21.4, "asymmetry": 0.64, "Vzz_axis": "at 46° to its shortest bond (to S)", "isotope": "121Sb", "quadrupole_coupling_size_MHz": 281, "highest_NQR_line_MHz": 79.0}, "S1": {"Vzz_1e21_V_per_m2": 11.3, "asymmetry": 0.25, "isotope": "33S", "quadrupole_coupling_size_MHz": 19.0, "highest_NQR_line_MHz": 9.6}, "S2": {"Vzz_1e21_V_per_m2": 11.7, "asymmetry": 0.35, "isotope": "33S", "quadrupole_coupling_size_MHz": 19.6, "highest_NQR_line_MHz": 10.0}, "S3": {"Vzz_1e21_V_per_m2": 22.4, "asymmetry": 0.09, "isotope": "33S", "quadrupole_coupling_size_MHz": 37.6, "highest_NQR_line_MHz": 18.9}, "S4": {"Vzz_1e21_V_per_m2": 22.1, "asymmetry": 0.07, "isotope": "33S", "quadrupole_coupling_size_MHz": 37.1, "highest_NQR_line_MHz": 18.6}, "S5": {"Vzz_1e21_V_per_m2": 6.54, "asymmetry": 0.21, "isotope": "33S", "quadrupole_coupling_size_MHz": 11.0, "highest_NQR_line_MHz": 5.53}}}, "structure": {"cell": {"a": 7.946, "b": 11.151, "c": 7.124, "beta": 106.4}, "sites": [["Rb", "2a", 0, 0, 0], ["Pu", "4b", 0.1292, 0.2489, 0.533], ["Sb", "2a", 0.4553, 0, 0.8377], ["S", "2a", 0.1584, 0, 0.6098], ["S", "2a", 0.6412, 0, 0.6177], ["S", "4b", 0.3096, 0.3519, 0.2931], ["S", "4b", 0.3224, 0.1679, 0.2836], ["S", "4b", 0.446, 0.2378, 0.8013]], "relaxed_in": "r²SCAN+rVV10", "starting_structure": "a guess, made by putting other elements into another crystal's structure, and relaxing or resizing it with learned potentials"}, "ground_state": {"method": "r²SCAN+rVV10", "program": "dft", "energy_above_hull_meV_per_atom": 0, "magnetic_order": "ferromagnetic", "kind_of_order_is_decided_in_this_method": false}, "notes_on_the_results": {"notes": ["In 10²¹ V/m², Vzz comes out as +20.4 (asymmetry 0.80) at Pu. That isn't given as a value, since the f shell may be partly filled, and this calculation can't be relied on for which of its orbitals are filled.", "By Löwdin's projections, Sb's p orbital along the axis of Vzz holds 0.96 electrons, and the two across it 0.73 each on average. These counts move charge from anions to cations, so they compare only between sites with like neighbours, and to about 0.03 electron. In our tests such counts followed large changes of a gradient, but not always those of about 10%.", "The remaining notes are on the crystal's structure and ground state.", "The ground state's moments on plutonium are the spins alone, without the orbital moments that spin–orbit coupling brings. The real moments on plutonium, and their order, may be quite different, or they may vanish.", "The magnetic order is undecided, since the lowest states are too close to rank with confidence."]}, "run_times": {"this_property": ["r²SCAN+rVV10 single point with electric field gradients (12 atoms, 128 k-points, spin-polarised): 2.0 min on 16 vCPUs (Intel Xeon).", "r²SCAN+rVV10 single point (12 atoms, 128 k-points, spin-polarised): 2.6 min on 16 vCPUs (Intel Xeon).", "Together these used 75 vCPU-minutes."]}}